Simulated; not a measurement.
{"formula": "YbCoC2", "space_group": "Amm2", "property": "Bader charges", "method": {"name": "r²SCAN, with Bader's analysis of the density", "program": "our DFT code", "known_error": "In our tests on over 100 crystals, our DFT code's and VASP's mean charges of an element differed by 0.01 e in the median, and by about 0.3 e at most, in perchlorates, where our DFT code's match a calculation with all the electrons."}, "notes": ["A Bader charge is not an oxidation state: in a salt it's usually smaller, and in an alloy it also counts how the atoms share the space.", "Our own script averages the atoms' charges, and gives any maximum of the density on a bond between two like atoms of a non-metal or metalloid to those atoms.", "Electrons between the atoms, as in an electride, count as an atom's unless the density has a maximum there.", "The values leave out spin–orbit coupling.", "The remaining notes are on the crystal's structure and ground state.", "r²SCAN binds trivalent Yb too weakly, by about 0.6 eV for each Yb atom beyond its usual error, and divalent YbCl₂ by 0.4, in our tests against measurement. It also puts Yb's filled 4f levels too high, which narrows the gap of a compound of divalent Yb or closes it.", "r²SCAN can give a metal moments that are too large, or that the real one lacks, and can choose the wrong order."], "values": {"mean_charges_e": {"Yb": 1.64, "Co": 0.22, "C": -0.93}, "mean_basin_volumes_Å3": {"Yb": 13.4, "Co": 12.2, "C": 10.6}}, "structure": {"cell": {"a": 3.562, "b": 4.468, "c": 5.877}, "sites": [["Yb", "2a", 0, 0, 0], ["Co", "2b", 0.5, 0, 0.387], ["C", "4e", 0.5, 0.1539, 0.6978]], "relaxed_in": "r²SCAN", "starting_structure": "a calculated one from the Materials Project"}, "ground_state": {"method": "r²SCAN", "program": "our DFT code", "energy_above_hull_meV_per_atom": 0, "magnetic_order": "ferromagnetic"}, "notes_on_the_results": {"notes": ["The remaining notes are on the crystal's structure and ground state.", "Spin–orbit coupling takes the ground state's density of states at the Fermi level from 0.44 to 0.57 per eV per atom."]}, "run_times": {"this_property": ["Our DFT code, r²SCAN single point with Bader charges (4 atoms, 4,992 k-points, spin-polarised): 96 s on 16 vCPUs (AMD EPYC)."]}}